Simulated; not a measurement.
{"formula": "CaAl2", "space_group": "Fd-3m", "property": "a first look at the mean thermal expansion and, from orthorhombic up, each axis's", "method": {"name": "quasi-harmonic phonons in a learned potential, starting from the crystal as relaxed in r²SCAN", "program": "the learned potential PET-OMat", "settings": {"potential": "PET-OMat"}, "run_in": "PET-OMat", "by_quantity": ["bulk modulus: PET-OMat, Reuss's bound at 300 K, on a structure that the potential relaxed and DFT didn't", "Grüneisen parameter, linear thermal expansion: PET-OMat, quasi-harmonic to first order, on a structure that the potential relaxed and DFT didn't, at 300 K", "heat capacity: PET-OMat, quasi-harmonic to first order, at constant pressure, on a structure that the potential relaxed and DFT didn't, at 300 K", "mean linear thermal expansion: PET-OMat, quasi-harmonic to first order, on a structure that the potential relaxed and DFT didn't"], "in_general": "The potential, not DFT, relaxes the crystal, whose phonons are calculated with it pulled and pushed. Grüneisen's relation gives the expansion, at the volume of 0 K. A potential's phonons can change erratically with strain. Which axis expands most is often wrong. The potential gives the forces and stresses. Our own scripts relax the crystal and take its compliance and force constants by finite differences, phonopy interpolates those, and the scripts sum over the modes.", "caveats": ["This first-order formula was chosen here over the full quasi-harmonic one because it matched measured expansions better, and this crystal may have been among those compared."]}, "notes": ["Thermal expansion, quasi-harmonic to first order, in the learned potential PET-OMat, which learned PBE. The potential itself relaxed the crystal, to 21.47 Å³ per atom, and every value here is for that structure, which DFT didn't relax. The phonons are on a dense mesh, with the crystal pulled and pushed a little. It leaves out electrons, spins, defects, melting and other changes of phase, and any anharmonicity beyond the modes' shift with strain."], "values": {"mean_linear_thermal_expansion_at_300_K_by_a_learned_potential_in_10⁻⁶/K": 18.1, "mean_linear_thermal_expansion_from_300_to_1000_K_by_a_learned_potential_in_10⁻⁶/K": 19.1, "mean_Grüneisen_parameter_at_300_K_by_a_learned_potential": 1.59, "thermal_pressure_coefficient_at_300_K_by_a_learned_potential_in_MPa/K": 2.84, "Reuss_bulk_modulus_at_300_K_by_a_learned_potential_in_GPa": "50.1 (and 53.7 at 0 K without vibrations)", "heat_capacity_at_constant_pressure_at_300_K_by_a_learned_potential_in_J/(K·mol_of_atoms)": 23.9, "thermal_expansion_along_a_at_300_K_by_a_learned_potential_in_10⁻⁶/K": 18.1, "thermal_expansion_along_b_at_300_K_by_a_learned_potential_in_10⁻⁶/K": 18.1, "thermal_expansion_along_c_at_300_K_by_a_learned_potential_in_10⁻⁶/K": 18.1}, "structure": {"origin_choice": 2, "cell": {"a": 7.983}, "sites": [["Ca", "8a", 0.125, 0.125, 0.125], ["Al", "16d", 0.5, 0.5, 0.5]], "relaxed_in": "r²SCAN", "starting_structure": "a measured one from the Crystallography Open Database"}, "notes_on_the_results": {"notes": ["At 300 K the mean linear coefficient is 18.1 × 10⁻⁶/K. The mean coefficient is 10.8 at 100 K, 16.6 at 200 K, 18.7 at 400 K, 19.0 at 500 K, 19.3 at 700 K and 19.4 at 1000 K, and averages 19.1 from 300 to 1000 K. The modes and the stiffness are kept as at 0 K, so a real crystal's coefficient usually rises further when hot.", "At 300 K the coefficient is the mean Grüneisen parameter, 1.59, times the heat capacity, 1.79 J/(K cm³), over three times the bulk modulus, 52.1 GPa by Reuss's bound, all at the volume that zero-point motion gives at 0 K. The first two multiply to the thermal pressure coefficient, by which the pressure rises at fixed volume: 2.84 MPa/K.", "The lowest third of the modes, at 139 cm⁻¹ on average and with 56% of their kinetic energy on Ca, have a Grüneisen parameter of 1.37, and add 5.4 × 10⁻⁶/K to the mean coefficient. For the middle third (183 cm⁻¹, 74% on Al) those are 1.47 and 5.6, and for the highest (234 cm⁻¹, 82% on Al) 1.95 and 7.2.", "Zero-point motion changes the static crystal's volume by +0.80%, and warming to 300 K by a further +1.08%. That takes the bulk modulus from the static crystal's 53.7 GPa to 50.1. The heat capacity at 300 K is 23.3 J/(K·mol of atoms) at constant volume, and 23.9 at constant pressure."]}, "run_times": {"this_calculation": ["The learned potential PET-OMat, relaxation (6 atoms): 10 s on 4 vCPUs (AMD EPYC).", "The learned potential PET-OMat, relaxation, and quasi-harmonic phonons in supercells (6-atom unit cell): 49 s on 4 vCPUs (AMD EPYC).", "Together these used 3.9 vCPU-minutes."]}}